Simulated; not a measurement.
{"formula": "La2Ni4RhSb3", "space_group": "P-4m2", "property": "electric field gradients and quadrupole couplings", "method": {"name": "r²SCAN", "program": "our DFT code", "known_error": "In our tests on 74 crystals, 83 quadrupole couplings of various elements lay typically 10% from the measured ones, and within 25% four times in five, though small ones can be far off."}, "notes": ["The gradients are for atoms at rest. Vzz is the tensor's principal value of largest size. A coupling is the size of eQVzz/h, for the isotope's tabulated quadrupole moment Q (Stone, IAEA, INDC(NDS)-0833, 2021). A site's number counts its element's sites in the structure's order.", "Spin–orbit coupling is left out, which can move the gradients at and beside Sb. In our tests it moved some heavy elements' by next to nothing, and Bi's in Bi₂Se₃ by over half."], "caution": "Some of these results are doubtful; see the notes after them.", "structure": {"cell": {"a": 4.32, "c": 10.305}, "sites": [["La", "2g", 0, 0.5, 0.254], ["Ni", "1a", 0, 0, 0], ["Ni", "1b", 0.5, 0.5, 0], ["Ni", "2g", 0, 0.5, 0.6288], ["Rh", "1c", 0.5, 0.5, 0.5], ["Sb", "1d", 0, 0, 0.5], ["Sb", "2g", 0, 0.5, 0.8726]], "relaxed_in": "r²SCAN", "starting_structure": "a calculated one from the Alexandria database"}, "values": {"sites": {"La": {"Vzz_1e21_V_per_m2": -0.94, "asymmetry": 0.41, "isotope": "139La", "quadrupole_coupling_size_MHz": 4.7, "highest_NQR_line_MHz": 0.989}, "Ni1": {"Vzz_1e21_V_per_m2": 0.12, "asymmetry": 0.0, "isotope": "61Ni", "quadrupole_coupling_size_MHz": 0.485, "highest_NQR_line_MHz": 0.243}, "Ni2": {"Vzz_1e21_V_per_m2": 1.14, "asymmetry": 0.0, "isotope": "61Ni", "quadrupole_coupling_size_MHz": 4.46, "highest_NQR_line_MHz": 2.23}, "Ni3": {"Vzz_1e21_V_per_m2": 1.71, "asymmetry": 0.24, "isotope": "61Ni", "quadrupole_coupling_size_MHz": 6.68, "highest_NQR_line_MHz": 3.38}, "Rh": {"Vzz_1e21_V_per_m2": 2.76, "asymmetry": 0.0}, "Sb1": {"Vzz_1e21_V_per_m2": -8.85, "asymmetry": 0.0, "Vzz_axis": "along c", "isotope": "121Sb", "quadrupole_coupling_size_MHz": 116, "highest_NQR_line_MHz": 34.9}, "Sb2": {"Vzz_1e21_V_per_m2": 2.19, "asymmetry": 0.6, "Vzz_axis": "along c (towards a neighbouring Ni)", "isotope": "121Sb", "quadrupole_coupling_size_MHz": 28.8, "highest_NQR_line_MHz": 8.14}}}, "ground_state": {"method": "r²SCAN", "program": "our DFT code", "energy_above_hull_meV_per_atom": 80, "magnetic_order": "none"}, "notes_on_the_results": {"notes": ["By Löwdin's projections, Sb1's p orbital along the axis of Vzz holds 1.23 electrons, and the two across it 1.20 each on average; Sb2's p orbital along the axis of Vzz holds 1.24 electrons, and the two across it 1.26 each on average. These counts move charge from anions to cations, so they compare only between sites with like neighbours, and to about 0.03 electron. In our tests an imbalance of under 0.2 electron followed the gradient poorly.", "The gradient at Ni1, Ni2 and Ni3 is less sure than the known error says. In our repeats of gradients over 0.3 × 10²¹ V/m² that passed our other checks, our DFT code's and VASP's sizes differed by over a quarter at 17 of 48 sites of Ni and 12 of 44 of Ir, against 4% of all others.", "At La, Ni1, Ni2, Ni3 and Rh, a coarser mesh of k-points may change the gradient by up to a quarter, or by 0.04 × 10²¹ V/m² where it is small."]}, "run_times": {"this_property": ["Our DFT code, r²SCAN single point with electric field gradients (10 atoms, 2,048 k-points): 51 s on 16 vCPUs (AMD EPYC).", "Our DFT code, r²SCAN single point with electric field gradients (10 atoms, 968 k-points): 87 s on 4 vCPUs (AMD EPYC).", "Our DFT code, r²SCAN single point (10 atoms, 512 k-points): 69 s on 4 vCPUs (AMD EPYC).", "Together these used 24 vCPU-minutes."]}}